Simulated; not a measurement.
{"formula": "ZnInGaO4", "space_group": "R3m", "property": "a dopant's or impurity's charge states, levels and formation energy", "of": {"defect": "Rh on Zn's site"}, "series": ["Guests on Zn's site in ZnInGaO4 (R3m)", "Rh on Zn's site in different crystals"], "results": {"r²SCAN": {"method": {"name": "r²SCAN supercell at one k-point, searched from several starting structures in PBEsol, corrected for its size, and set against HSE06's band edges, with the energies of the states that are stable or nearly so from a larger supercell of 175 atoms", "program": "VASP 6.6.1 for the supercells and the alignment of the band edges, and our DFT code for the host's permittivities, gap in HSE06 and competing phases, with our own scripts for the search, the relaxations and the size correction", "known_error": "As it's run here, against 33 measured levels of 4d and 5d metals on a site (21 in Si or Ge), this method was 0.18 eV off on average, or 14% of the gap (35% at worst), and mostly too high, where guessing mid-gap is 26% off. Any that it didn't find in the gap (5) count as at its edge. That passed our mark. The tests of the method as it's run here weren't blind: the calculation, and our rules for which values count, were refined after results on those cases had been seen, though nothing was fitted to them. Formation energies were checked only for 8 interstitial 3d metals in Si, and were 0.43 eV (16%) from measured ones on average, and mostly too low.", "formation_energies": "They are VASP's, all lowered by 0.04 eV, which is our DFT code's difference from it on single points at a charge of +1, each with its own elements. That is because VASP's PAW files here are lighter. At a charge of +3 the shifted energy still lies about 0.14 eV above our DFT code's."}, "values": {"host_band_gap_in_HSE06_eV": 3.03, "stable_charges": [3, 2, 1, 0], "further_charges_may_be_stable": true, "transition_levels": [{"charges": "+3/+2", "above_valence_band_eV": 0.83, "below_conduction_band_eV": 2.19}, {"charges": "+2/+1", "above_valence_band_eV": 1.4, "below_conduction_band_eV": 1.62}, {"charges": "+1/0", "above_valence_band_eV": 2.97, "below_conduction_band_eV": 0.06}], "formation_energy_with_fermi_level_at_valence_band_top_eV": {"+3": -2.79, "+2": -1.96, "+1": -0.56, "0": 2.41, "-1": 6.2}, "formation_energy_with_fermi_level_in_mid_gap_eV": 0.96, "growth_for_these_energies": {"favours_the_defect": "most", "chemical_potentials_from_elements_at_0_K_eV": {"Rh": 0.0, "Zn": -1.59}, "in_equilibrium_with": ["the phases into which the crystal would decompose, in its place", "elemental Rh", "solid ZnO from the Materials Project", "solid Zn₂Ga₃RhO₈ (structure from our own calculations)", "solid ZnGa₂O₄ from the Materials Project"]}, "unpaired_electrons": {"+3": 0, "+2": 1, "+1": 2, "0": 1}, "capture_of_a_carrier": {"charge_before": 2, "captures": "electron", "zero_phonon_line_eV": 1.62, "relaxation_energy_eV": 0.92, "mean_phonon_energy_meV": 68, "huang_rhys_factor": 13.5, "classical_barrier_to_nonradiative_capture_eV": 0.14, "emission_peak_if_radiative_eV": 0.71, "emission_width_at_300_K_eV": 0.63}}, "bader_charges": {"method": "Bader's partition of r²SCAN's density in our DFT code, on VASP's structures and spins, in units of e. They are usually much smaller than formal charges.", "by_the_cell's_charge": {"+3": {"guest": 1.73, "atom_that_it_replaces": 1.32, "nearest_neighbours": [{"element": "O", "count": 5, "mean_charge": -1.05, "in_the_perfect_crystal": -1.31}]}, "+2": {"guest": 1.54, "atom_that_it_replaces": 1.32, "nearest_neighbours": [{"element": "O", "count": 5, "mean_charge": -1.13, "in_the_perfect_crystal": -1.31}]}, "+1": {"guest": 1.33, "atom_that_it_replaces": 1.32, "nearest_neighbours": [{"element": "O", "count": 5, "mean_charge": -1.2, "in_the_perfect_crystal": -1.31}]}, "0": {"guest": 0.98, "atom_that_it_replaces": 1.32, "nearest_neighbours": [{"element": "O", "count": 5, "mean_charge": -1.24, "in_the_perfect_crystal": -1.31}]}}}, "second_code": {"method": "Our DFT code repeated the stable states in r²SCAN as single points on VASP's structures and spins, with its own PAW files and its own energies of the elements. It then searched each for a lower electronic state, with the spin free and the atoms held. The structures, the band edges, any change in a larger supercell and any hydrogen-like estimate are taken from the first calculation, so those aren't checked.", "levels_above_valence_band": {"(+3/+2)": {"VASP_eV": 0.83, "dft_eV": 0.92, "difference_as_percent_of_the_gap": 2.9}, "(+2/+1)": {"VASP_eV": 1.4, "dft_eV": 1.46, "difference_as_percent_of_the_gap": 1.8}, "(+1/0)": {"VASP_eV": 2.97, "dft_eV": 2.99, "difference_as_percent_of_the_gap": 0.6}}, "formation_energy_from_the_elements_in_mid_gap": {"VASP_eV": 2.59, "dft_eV": 2.55, "difference_as_percent": -1.5}, "search_by_charge": {"+3": "It found no state more than 0.05 eV lower.", "+2": "It found no state more than 0.05 eV lower.", "+1": "It found no state more than 0.05 eV lower.", "0": "It found no state more than 0.05 eV lower."}}, "g0w0": {"method": "Our DFT code ran G₀W₀ from r²SCAN, without spin–orbit coupling, on the host's own cell, with a k-mesh of 9×9×3, and on the defect's closed shells, with the supercell's 63 sites and one k-point. A closed shell's quasiparticle gives the level with the atoms held, and our own code corrects that for the cell's size, taking its charge as a point. VASP's energy of the relaxation that follows is added where an electron leaves, and subtracted where one arrives. A level that takes several electrons at once is the mean of its steps. These levels weren't converged in the cell's size or checked against measurements, and a d or f level can depend strongly on the functional from which G₀W₀ starts.", "host's_gap_eV": 3.63, "levels": {"(+3/+2)": {"r²SCAN's_level_as_percent_of_HSE06's_gap": 28, "G₀W₀'s_level_above_its_valence_band_eV": 0.92, "as_percent_of_its_gap": 25, "steps": [{"from_charge": 3, "to_charge": 2, "G₀W₀'s_level_with_the_atoms_held_eV": 1.72, "r²SCAN's_relaxation_energy_eV": 0.9, "change_in_a_larger_supercell_eV": 0.1}]}}}}, "HSE06": {"method": {"name": "HSE06 supercell at one k-point, with the atoms relaxed from where r²SCAN left them after a search in PBEsol, and corrected for its size, with r²SCAN's changes of energy in a larger supercell of 175 atoms", "program": "Our DFT code, after the semilocal runs in VASP 6.6.1, with our own scripts for the search, the relaxations and the size correction", "known_error": "As it's run here, against 33 measured levels of 4d and 5d metals on a site (21 in Si or Ge), this method was 0.12 eV off on average, or 10% of the gap (32% at worst), and mostly too high, where guessing mid-gap is 26% off. Any that it didn't find in the gap (6) count as at its edge. That passed our mark. The tests of the method as it's run here weren't blind: the calculation, and our rules for which values count, were refined after results on those cases had been seen, though nothing was fitted to them."}, "values": {"host_band_gap_eV": 3.06, "stable_charges": [3, 2, 1, 0], "further_charges_may_be_stable": true, "transition_levels": [{"charges": "+3/+2", "above_valence_band_eV": 0.69, "below_conduction_band_eV": 2.37}, {"charges": "+2/+1", "above_valence_band_eV": 1.21, "below_conduction_band_eV": 1.85}, {"charges": "+1/0", "above_valence_band_eV": 2.88, "below_conduction_band_eV": 0.18}], "capture_of_a_carrier": {"charge_before": 2, "captures": "electron", "zero_phonon_line_eV": 1.85, "relaxation_energy_eV": 1.14, "mean_phonon_energy_meV": 73, "huang_rhys_factor": 15.5, "classical_barrier_to_nonradiative_capture_eV": 0.11, "emission_peak_if_radiative_eV": null, "emission_width_at_300_K_eV": null}}, "second_code": {"method": "For a random sample, VASP repeated this study in HSE06 with its own PAW files, from the same structures of r²SCAN's, which it relaxed. It shares the host's gap, the step from the supercell's k-point to the valence-band top, the permittivity and r²SCAN's changes in a larger supercell. It tried only the spins that r²SCAN had, and made no search for a lower state.", "levels_above_valence_band": {"(+3/+2)": {"dft_eV": 0.69, "VASP_eV": 0.57, "difference_as_percent_of_the_gap": -4.1}, "(+2/+1)": {"dft_eV": 1.21, "VASP_eV": 1.13, "difference_as_percent_of_the_gap": -2.5}, "(+1/0)": {"dft_eV": 2.88, "VASP_eV": 2.84, "difference_as_percent_of_the_gap": -1.1}}, "formation_energy_from_the_elements_in_mid_gap": {"dft_eV": 2.21, "VASP_eV": 2.2, "difference_as_percent": -0.7}}}, "DD-RSH-CAM": {"method": {"name": "DD-RSH-CAM supercell at one k-point, with the atoms relaxed from where r²SCAN left them after a search in PBEsol, and corrected for its size, with r²SCAN's changes of energy in a larger supercell of 175 atoms", "program": "Our DFT code, after the semilocal runs in VASP 6.6.1, with our own scripts for the search, the relaxations and the size correction", "known_error": "As it's run here, against 31 measured levels of 4d and 5d metals on a site (21 in Si or Ge), this method was 0.17 eV off on average, or 13% of the gap (32% at worst), and mostly too high, where guessing mid-gap is 25% off. Any that it didn't find in the gap (6) count as at its edge. That passed our mark. It gave no value for 2 more. The tests of the method as it's run here weren't blind: the calculation, and our rules for which values count, were refined after results on those cases had been seen, though nothing was fitted to them."}, "values": {"host_band_gap_eV": 4.49, "stable_charges": [3, 2, 1, 0], "further_charges_may_be_stable": true, "transition_levels": [{"charges": "+3/+2", "above_valence_band_eV": 1.42, "below_conduction_band_eV": 3.07}, {"charges": "+2/+1", "above_valence_band_eV": 1.93, "below_conduction_band_eV": 2.55}, {"charges": "+1/0", "above_valence_band_eV": 3.86, "below_conduction_band_eV": 0.63}], "capture_of_a_carrier": {"charge_before": 2, "captures": "electron", "zero_phonon_line_eV": 2.55, "relaxation_energy_eV": 1.3, "mean_phonon_energy_meV": 76, "huang_rhys_factor": 17.1, "classical_barrier_to_nonradiative_capture_eV": 0.3, "emission_peak_if_radiative_eV": 1.25, "emission_width_at_300_K_eV": 0.78}}, "second_code": {"method": "For a random sample, VASP repeated this study in DD-RSH-CAM with its own PAW files, from the same structures of r²SCAN's, which it relaxed. It shares the host's gap, the step from the supercell's k-point to the valence-band top, the permittivity and r²SCAN's changes in a larger supercell. It tried only the spins that r²SCAN had, and made no search for a lower state.", "levels_above_valence_band": {"(+3/+2)": {"dft_eV": 1.42, "VASP_eV": 1.21, "difference_as_percent_of_the_gap": -4.6}, "(+2/+1)": {"dft_eV": 1.93, "VASP_eV": 1.8, "difference_as_percent_of_the_gap": -2.9}, "(+1/0)": {"dft_eV": 3.86, "VASP_eV": 3.88, "difference_as_percent_of_the_gap": 0.4}}}}}, "agreement": "The functionals r²SCAN, HSE06 and DD-RSH-CAM agree that this defect can turn positive (a donor level), and that it is stable at a charge of +3, +2, +1 and 0. A level counts here however deep it is, and needn't dope the crystal. Further charges may be stable in each. Of the levels that can be compared, (+1/0) differs most: r²SCAN, HSE06 and DD-RSH-CAM put it 98%, 94% and 86% of the way up their gaps, and differ by 12% of the gap. These results aren't independent: the hybrids start from r²SCAN's structures and spins, or from each other's, and try no other charge, and r²SCAN takes HSE06's band edges.", "formation_energy_from_the_elements_in_mid_gap": {"about": "The guest comes from its element at 0 K, and any atom that it replaces returns to its own, so no compound limits their chemical potentials. The Fermi level is in the middle of HSE06's gap, and each method has its own lowest charge there. The elements have r²SCAN's structures and magnetic orders in each method, but for weak moments and moves worth under 0.05 eV, and any change that r²SCAN found in a larger supercell is added in each. Unless it's noted otherwise, the r²SCAN and rev-vdW-DF2 values are VASP's, shifted by our DFT code's difference from it on single points in r²SCAN. The HSE06 value comes from the same code and supercells as its levels, with no dispersion forces. The rev-vdW-DF2 value comes from single points in VASP on r²SCAN's structures and spins, at each charge within 0.5 eV of the lowest in r²SCAN. HSE06's and rev-vdW-DF2's formation energies haven't been checked against measurements. The charge in mid-gap is +1 in r²SCAN, +1 in HSE06, +2 in rev-vdW-DF2. HSE06's value rests on elemental Rh, and a hybrid is poorly suited to a metal with partly filled d bands.", "r²SCAN": {"program": "VASP, shifted towards our DFT code", "charge": 1, "energy_eV": 2.55}, "HSE06": {"program": "our DFT code", "charge": 1, "energy_eV": 2.21, "by_charge_with_fermi_level_at_valence_band_top_eV": {"+3": -1.21, "+2": -0.52, "+1": 0.69, "0": 3.56}}, "rev-vdW-DF2": {"program": "VASP, shifted towards our DFT code", "charge": 2, "energy_eV": 2.63}, "agreement": {"on_the_sign": "they agree", "spread_eV": 0.42, "spread_as_percent_of_the_mean_size": 17}}, "explaining_quantities": {"about": "These are for the first supercell, and the charges that came out stable, except those whose energy is only an estimate. Each functional relaxes from the last one's structure, and stops once it's predicted to gain under 8 meV more (16 in r²SCAN, after its first step), so distances may be a few hundredths of an Å off its own minimum, or still the last one's. One k-point can split bonds that should be equal, by as much as 6% for a soft centre in a narrow gap, and so a splitting of that size doesn't show a real distortion. A guest's move off its site may be false too. Orbitals are Kohn–Sham ones at the supercell's one k-point, which misses the band edges, and count from that functional's own valence-band top with no correction for the cell's charge, so they aren't transition levels. The nearest atoms needn't all be bonded.", "host_band_edges_on_r²SCAN's_structure_with_the_mean_potentials_aligned": {"r²SCAN": {"valence_band_top_eV": 0.0, "conduction_band_bottom_eV": 1.76}, "HSE06": {"valence_band_top_eV": -0.96, "conduction_band_bottom_eV": 2.07}}, "host_static_permittivity_in_r²SCAN_principal_values": [9.4, 9.4, 13.0], "r²SCAN": {"moments_and_shares": "within VASP's atomic spheres", "nearest_atoms_of_the_replaced_atom_Å": {"O": [1.97, 1.99, 1.99, 1.99]}, "by_charge": {"+3": {"nearest_atoms_Å": {"O": [1.85, 1.85, 1.86, 1.99, 2.08]}, "guest_off_its_site_Å": 0.19, "largest_move_of_a_host_atom_Å": 0.25, "the_cell's_moment_μB": 0, "highest_filled_orbital": {"eV": -0.38, "percent_on_the_guest": 2}, "lowest_empty_orbital": {"eV": 0.88, "percent_on_the_guest": 53}}, "+2": {"nearest_atoms_Å": {"O": [1.92, 1.95, 1.95, 2.01, 2.07]}, "guest_off_its_site_Å": 0.21, "largest_move_of_a_host_atom_Å": 0.25, "the_cell's_moment_μB": 1, "moment_on_the_guest_μB": 0.64, "highest_filled_orbital": {"eV": 0.35, "percent_on_the_guest": 48}, "lowest_empty_orbital": {"eV": 1.2, "percent_on_the_guest": 57}}, "+1": {"nearest_atoms_Å": {"O": [2.03, 2.05, 2.06, 2.06, 2.08]}, "guest_off_its_site_Å": 0.17, "largest_move_of_a_host_atom_Å": 0.27, "the_cell's_moment_μB": 2, "moment_on_the_guest_μB": 1.42, "highest_filled_orbital": {"eV": 0.73, "percent_on_the_guest": 52}, "lowest_empty_orbital": {"eV": 2.3, "percent_on_the_guest": 68}}, "0": {"nearest_atoms_Å": {"O": [2.09, 2.09, 2.1, 2.1, 2.24]}, "guest_off_its_site_Å": 0.3, "largest_move_of_a_host_atom_Å": 0.27, "the_cell's_moment_μB": 1, "moment_on_the_guest_μB": 0.78, "highest_filled_orbital": {"eV": 2.11, "percent_on_the_guest": 76}, "lowest_empty_orbital": {"eV": 2.7, "percent_on_the_guest": 8}}}}, "HSE06": {"moments_and_shares": "Hirshfeld's and Voronoi's, in our DFT code", "nearest_atoms_of_the_replaced_atom_Å": {"O": [1.98, 2.0, 2.0, 2.0]}, "by_charge": {"+3": {"nearest_atoms_Å": {"O": [1.81, 1.81, 1.82, 1.97, 2.06]}, "guest_off_its_site_Å": 0.21, "largest_move_of_a_host_atom_Å": 0.26, "the_cell's_moment_μB": 0, "highest_filled_orbital": {"eV": -0.29, "percent_on_the_guest": 5}, "lowest_empty_orbital": {"eV": 2.51, "percent_on_the_guest": 47}}, "+2": {"nearest_atoms_Å": {"O": [1.89, 1.92, 1.93, 2.0, 2.05]}, "guest_off_its_site_Å": 0.22, "largest_move_of_a_host_atom_Å": 0.27, "the_cell's_moment_μB": 1, "moment_on_the_guest_μB": 0.64, "highest_filled_orbital": {"eV": 0.47, "percent_on_the_guest": 38}, "lowest_empty_orbital": {"eV": 2.78, "percent_on_the_guest": 52}}, "+1": {"nearest_atoms_Å": {"O": [2.02, 2.04, 2.04, 2.04, 2.06]}, "guest_off_its_site_Å": 0.18, "largest_move_of_a_host_atom_Å": 0.29, "the_cell's_moment_μB": 2, "moment_on_the_guest_μB": 1.43, "highest_filled_orbital": {"eV": 0.77, "percent_on_the_guest": 41}, "lowest_empty_orbital": {"eV": 3.85, "percent_on_the_guest": 39}}, "0": {"nearest_atoms_Å": {"O": [2.08, 2.09, 2.1, 2.1, 2.25]}, "guest_off_its_site_Å": 0.28, "largest_move_of_a_host_atom_Å": 0.28, "the_cell's_moment_μB": 1, "moment_on_the_guest_μB": 0.8, "highest_filled_orbital": {"eV": 2.14, "percent_on_the_guest": 67}, "lowest_empty_orbital": {"eV": 4.02, "percent_on_the_guest": 2}}}}, "DD-RSH-CAM": {"moments_and_shares": "Hirshfeld's and Voronoi's, in our DFT code", "nearest_atoms_of_the_replaced_atom_Å": {"O": [1.99, 2.0, 2.0, 2.0]}, "by_charge": {"+3": {"nearest_atoms_Å": {"O": [1.8, 1.8, 1.8, 1.96, 2.07]}, "guest_off_its_site_Å": 0.19, "largest_move_of_a_host_atom_Å": 0.26, "the_cell's_moment_μB": 0, "highest_filled_orbital": {"eV": -0.2, "percent_on_the_guest": 1}, "lowest_empty_orbital": {"eV": 4.13, "percent_on_the_guest": 48}}, "+2": {"nearest_atoms_Å": {"O": [1.88, 1.91, 1.92, 1.99, 2.04]}, "guest_off_its_site_Å": 0.23, "largest_move_of_a_host_atom_Å": 0.27, "the_cell's_moment_μB": 1, "moment_on_the_guest_μB": 0.67, "highest_filled_orbital": {"eV": 0.39, "percent_on_the_guest": 33}, "lowest_empty_orbital": {"eV": 4.44, "percent_on_the_guest": 53}}, "+1": {"nearest_atoms_Å": {"O": [2.01, 2.03, 2.04, 2.04, 2.05]}, "guest_off_its_site_Å": 0.18, "largest_move_of_a_host_atom_Å": 0.29, "the_cell's_moment_μB": 2, "moment_on_the_guest_μB": 1.52, "highest_filled_orbital": {"eV": 0.68, "percent_on_the_guest": 35}, "lowest_empty_orbital": {"eV": 5.43, "percent_on_the_guest": 6}}, "0": {"nearest_atoms_Å": {"O": [2.08, 2.1, 2.1, 2.12, 2.24]}, "guest_off_its_site_Å": 0.24, "largest_move_of_a_host_atom_Å": 0.28, "the_cell's_moment_μB": 1, "moment_on_the_guest_μB": 0.85, "highest_filled_orbital": {"eV": 2.09, "percent_on_the_guest": 63}, "lowest_empty_orbital": {"eV": 5.51, "percent_on_the_guest": 2}}}}}, "structure": {"host": {"relaxed_in": "r²SCAN", "relaxed_by": "our DFT code", "cell": {"a": 3.311, "c": 25.765}, "sites": [["Zn", "3a", 0, 0, 0], ["In", "3a", 0, 0, 0.2157], ["Ga", "3a", 0, 0, 0.4317], ["O", "3a", 0, 0, 0.0977], ["O", "3a", 0, 0, 0.3553], ["O", "3a", 0, 0, 0.5074], ["O", "3a", 0, 0, 0.9235]], "starting_structure": "a calculated one from the Materials Project"}, "defect_in_r²SCAN": {"supercell_vectors_Å": [[-4.966, -8.601, 0.0], [4.966, -8.601, 0.0], [-1.655, -4.779, 8.588]], "the_16_nearest_atoms_from_the_guest_by_charge_Å": {"+3": [["O", -0.03, 1.83, 0.27], ["O", -1.6, -0.89, 0.27], ["O", 1.59, -0.92, 0.29], ["O", 0.0, 0.0, -1.99], ["O", 0.0, 0.0, 2.08], ["Ga", -0.01, 1.95, 2.45], ["Ga", -1.7, -0.97, 2.45], ["Ga", 1.69, -0.97, 2.47], ["Zn", 3.39, 0.05, -0.23], ["Zn", 1.65, -2.96, -0.23], ["Zn", 1.75, 2.92, -0.18], ["Zn", -1.66, -2.98, -0.18], ["Zn", -1.77, 2.94, -0.24], ["Zn", -3.43, 0.06, -0.24], ["In", -1.68, -0.96, -3.18], ["In", -0.01, 1.94, -3.18]], "+2": [["O", 1.63, -0.96, 0.32], ["O", 0.13, 1.92, 0.32], ["O", -1.59, -1.09, 0.32], ["O", 0.04, -0.03, -2.01], ["O", 0.02, -0.02, 2.07], ["Ga", 0.08, 1.93, 2.4], ["Ga", -1.64, -1.04, 2.4], ["Ga", 1.72, -1.0, 2.41], ["Zn", -1.64, 2.88, -0.22], ["Zn", -3.32, -0.04, -0.22], ["Zn", 3.4, -0.01, -0.22], ["Zn", 1.82, 2.88, -0.2], ["Zn", 1.7, -2.97, -0.22], ["Zn", -1.59, -3.03, -0.2], ["In", 0.06, 1.88, -3.2], ["In", -1.6, -1.01, -3.2]], "+1": [["O", 0.0, 0.0, -2.03], ["O", -0.02, 2.02, 0.39], ["O", -1.76, -1.0, 0.39], ["O", 1.75, -1.01, 0.39], ["O", 0.0, 0.0, 2.08], ["Ga", 0.0, 1.96, 2.39], ["Ga", -1.7, -0.98, 2.39], ["Ga", 1.7, -0.98, 2.39], ["Zn", 3.35, 0.03, -0.19], ["Zn", 1.69, 2.9, -0.17], ["Zn", 1.65, -2.92, -0.19], ["Zn", -1.67, -2.92, -0.16], ["Zn", -1.71, 2.91, -0.19], ["Zn", -3.37, 0.02, -0.19], ["In", 1.66, -0.96, -3.18], ["In", 0.0, 1.92, -3.18]], "0": [["O", 0.14, -0.08, -2.08], ["O", 0.13, -0.08, 2.09], ["O", 0.32, 2.03, 0.38], ["O", -1.6, -1.3, 0.38], ["O", 1.91, -1.11, 0.38], ["Ga", 0.23, 1.87, 2.35], ["Ga", -1.5, -1.14, 2.35], ["Zn", -1.43, 2.77, -0.2], ["Zn", -3.12, -0.15, -0.19], ["Ga", 1.86, -1.08, 2.31], ["Zn", 1.98, 2.79, -0.23], ["Zn", -1.43, -3.12, -0.23], ["Zn", 3.51, -0.11, -0.2], ["Zn", 1.84, -3.0, -0.19], ["O", -3.06, 1.76, 0.37], ["In", 0.2, 1.79, -3.21]]}}}, "notes": {"on all the methods": ["Charges from +3 to −1 were calculated, in a supercell of 63 atoms whose images lie 9.9 Å apart. There, at one mean-value k-point, away from Γ, VASP relaxed 42 defect structures with PBEsol, and then, with r²SCAN, the best at each charge that the defect held. A relaxation stops, often at its first step in the second functional, once it is predicted to gain under 4 meV more in the first or 8 meV in the second (16 after its first step), and that gain is counted. One that runs out of steps may have up to 50 meV left. The size correction (after Kumagai and Oba) uses a static permittivity of 9.4 to 13.0 by axis. Of the structures in PBEsol, 16 began from random distortions, at charges of +3, +2, +1 and 0. Where PBEsol left other forms near the best there, the lowest few were relaxed in r²SCAN too. Last, two in PBEsol began from the best structure of a nearby charge. That stage found no clearly lower state that is counted.", "No charge more positive than +3 was calculated, though it may reach one, so a level may be missing, and the formation energy too high.", "Only the nearest neighbours are listed, so longer bonds may be left out.", "Every value leaves out spin–orbit coupling, which in r²SCAN narrows the host's gap by 0.02 eV (1%).", "The host was relaxed with its symmetry kept. On a coarser k-mesh that both codes took, VASP's gap with the supercell's PAW files differs from our DFT code's in HSE06 by −0.051 eV (−1.7%), and in DD-RSH-CAM by −0.065 eV (−1.5%). The conduction-band bottom is set by our DFT code's gap, so depths below it from VASP's cells would change by as much against VASP's own.", "DD-RSH-CAM's share of exact exchange comes from the electronic permittivity in r²SCAN, and wasn't made self-consistent. Fitted to the screening in the random-phase approximation on r²SCAN's bands, its inverse range is 1.45 Å⁻¹.", "The search can still miss a lower structure. In 91 settled defects of a random sample, twelve further random starting structures at each charge that they held lowered the least energy at some Fermi level by over 0.1 eV in 11, in r²SCAN's first supercell. The median of those falls was 0.4 eV (17% of the gap), and the largest 1.9 eV. Counting unstable charges too, 27 of 424 states fell by over 0.1 eV. This record's values include no such further random structures.", "To scale any error here, 0.1 eV is 3.3% of this crystal's gap in HSE06. The tests and other runs of ours that the methods' notes cite mostly used earlier builds of the programs."], "on r²SCAN": ["Aligned by the mean electrostatic potential, HSE06's valence-band top lies 0.96 eV below r²SCAN's, and its conduction-band bottom 0.32 eV above r²SCAN's, whose gap is 1.76 eV with the supercell's settings. Unless it is said below, a deep level stays put while those edges move, so its depth changes by that edge's shift.", "With r²SCAN, VASP also relaxed the states that are stable or nearly so in a larger supercell, of 175 atoms whose images lie 12.8 Å apart, and corrected them likewise. That changed their energies by −0.13 eV at +3, −0.04 eV at +2, −0.02 eV at +1 and +0.02 eV at 0. The results include those changes, while the structures and the relaxation that follows a capture are the first cell's. Any other charge takes the change of the nearest one that was repeated. Counting from the valence-band top, the first cell alone gave (+3/+2) at 0.74 eV; (+2/+1) at 1.38 eV; (+1/0) at 2.94 eV.", "At a charge of +1, with two unpaired electrons and 72% of the atoms' spin on one Rh, it has 5 O at 2.03 to 2.08 Å, where Zn had 4 O at 1.99 Å. At a charge of 0, with one unpaired electron and 80% of the atoms' spin on one Rh, it has 5 O at 2.09 to 2.24 Å, where Zn had 4 O at 1.99 Å, and lies 0.3 Å off the site. At a charge of +2, with one unpaired electron and 65% of the atoms' spin on one Rh, it has 5 O at 1.92 to 2.07 Å, where Zn had 4 O at 1.99 Å. At a charge of +3, it has 5 O at 1.85 to 2.08 Å, where Zn had 4 O at 1.99 Å.", "These energies put the crystal 22 meV per atom above its competing phases of other formulas, which is within the functional's error, so it is taken as level with them, which narrows the chemical potentials' range or fixes them.", "At a charge of +2 the defect can capture an electron from the conduction-band bottom, which frees 1.62 eV. The atoms then move, by 2.1 amu^½ Å in mass-weighted distance, and give 0.92 eV to phonons, so the emission peaks at 0.71 eV. Of that relaxation, 0.30 eV is the correction for the cell's size, mostly for the ions' polarisation beyond it. The motion and its forces are only those within the cell. By the forces that set off that motion, the phonons' mean energy is 68 meV, and so the Huang–Rhys factor is 14. That makes the band 0.59 eV wide at half its height in the cold, and 0.63 eV at 300 K. The two states' parabolas cross 0.14 eV up, which is the classical barrier to capture without light. Any error in HSE06's gap passes into these energies. Stiff modes rule the phonons' mean energy, so the Huang–Rhys factor is a lower bound. This isn't the light of a transition within Rh's own d or f shells, which wasn't calculated. In our tests of an earlier version of this method in GaN, emission peaks were 0.15 to 0.9 eV too low, or 4 to 26% of its gap.", "Where Rh has a partly filled d or f shell, its levels are less sure, since r²SCAN misplaces such a shell.", "O₂ is taken as no richer than at 1000 K and 1 bar, and all else is at 0 K. With the Fermi level less than 0.98 eV above the valence-band top its energy is below zero, so it would form until it had pushed the Fermi level back.", "At a charge of −1, where it isn't stable, the last carriers may be the band's own, which only so small a cell holds near the defect. The size correction reaches 2.2 eV in the first supercell, so the energy at a charge of +3 is less sure. The level (+3/+2) lies inside r²SCAN's own valence band, and would leave the gap if it moved with that edge to HSE06's. The level (+1/0) lies inside r²SCAN's own conduction band, and would leave the gap if it moved with that edge to HSE06's. HSE06 often makes so wide a gap too narrow, by a few tenths of an eV or, in the widest, by over 2 eV, so levels may lie further from one edge or both than is given, and one just inside the true gap may be missed. The edges' error also passes into the formation energies of charged states, and of those with a shallow or localised carrier.", "The chemical potentials rest on energies at 0 K in r²SCAN, by our DFT code, of the elements, the host and any competing phases, each relaxed within its symmetry and searched for lower magnetic states in small cells. Those phases were picked from lists of known and predicted crystals by earlier calculations and learned potentials' estimates, so one may have been missed. Unmeasured cells that seem to be only the host with a little of the guest weren't counted.", "The potentials depend on a compound of which our lists have no measured structure. If it isn't really so stable, the defect would usually cost less."], "on HSE06": ["Our DFT code then relaxed the perfect cell and five of the defect's structures in HSE06, on the same lattice. The perfect cell's atoms moved by up to 0.01 Å, which gained 0.02 eV, and the defect's structures were given the same moves beforehand. The valence-band top and the gap of 3.06 eV are HSE06's by our DFT code for the crystal's own cell, whose atoms were relaxed likewise, but on a k-mesh and with its symmetry kept. That widened the gap by 0.03 eV.", "At each structure's end our DFT code searched for a lower electronic state, with the net spin free. The atoms were held in that search, so it can miss a state that is lower only once they have moved. For the states that count it found none more than 0.03 eV lower.", "With r²SCAN, VASP also relaxed the states that are stable or nearly so in a larger supercell, of 175 atoms whose images lie 12.8 Å apart, and corrected them likewise. That changed their energies by −0.13 eV at +3, −0.04 eV at +2, −0.02 eV at +1 and +0.02 eV at 0. HSE06 wasn't run in that cell, and its energies at those charges are given the same changes. Any other charge takes the change of the nearest one that was repeated.", "As the Fermi level rises through the gap, the defect's charge goes from +3 to +2, then +1, then 0. (+3/+2) lies 0.69 eV above the valence-band top and 2.37 eV below the conduction-band bottom. (+2/+1) lies 1.21 eV above the valence-band top and 1.85 eV below the conduction-band bottom. (+1/0) lies 2.88 eV above the valence-band top and 0.18 eV below the conduction-band bottom. No negative state was found to be stable in the gap.", "Counting from the valence-band top, the study from r²SCAN's energies, in HSE06's gap of 3.03 eV on r²SCAN's structure, has (+3/+2) at 0.83 eV; (+2/+1) at 1.40 eV; (+1/0) at 2.97 eV.", "At a charge of +1, with two unpaired electrons and 70% of the atoms' spin on one Rh, it has 5 O at 2.02 to 2.06 Å, where Zn had 4 O at 1.99 Å. At a charge of +2, with one unpaired electron and 62% of the atoms' spin on one Rh, it has 5 O at 1.89 to 2.05 Å, where Zn had 4 O at 1.99 Å. At a charge of 0, with one unpaired electron and 79% of the atoms' spin on one Rh, it has 5 O at 2.08 to 2.25 Å, where Zn had 4 O at 1.99 Å, and lies 0.3 Å off the site. At a charge of +3, it has 5 O at 1.81 to 2.06 Å, where Zn had 4 O at 1.99 Å.", "The defect's own relaxation in HSE06 gained 0.12 eV at +3, 0.06 eV at +2, 0.03 eV at +1, 0.03 eV at 0 and 0.09 eV at −1.", "At a charge of +2 the defect can capture an electron from the conduction-band bottom, which frees 1.85 eV. The atoms then move, by 2.1 amu^½ Å in mass-weighted distance, and give 1.14 eV to phonons, so the emission peaks at 0.71 eV. Of that relaxation, 0.30 eV is the correction for the cell's size, mostly for the ions' polarisation beyond it. The motion and its forces are only those within the cell. By the forces that set off that motion, the phonons' mean energy is 73 meV, and so the Huang–Rhys factor is 16. That makes the band 0.68 eV wide at half its height in the cold, and 0.72 eV at 300 K. The two states' parabolas cross 0.11 eV up, which is the classical barrier to capture without light. Any error in HSE06's gap passes into these energies. Stiff modes rule the phonons' mean energy, so the Huang–Rhys factor is a lower bound. This isn't the light of a transition within Rh's own d or f shells, which wasn't calculated. By these energies so much of what the capture frees goes to phonons that it would hardly give light, so its peak and width are only for information. This hybrid's light, as it's calculated here, wasn't checked against measurement.", "Where Rh has a partly filled d or f shell, its levels are less sure, since its starting structures and spins come from semilocal functionals, and a hybrid too can misplace such a shell.", "HSE06 often makes so wide a gap too narrow, by a few tenths of an eV or, in the widest, by over 2 eV, so levels may lie further from one edge or both than is given, and one just inside the true gap may be missed."], "on DD-RSH-CAM": ["In DD-RSH-CAM the two codes differ on the level (+3/+2) by 0.20 eV, or 5% of the gap.", "Our DFT code then relaxed the perfect cell and five of the defect's structures in DD-RSH-CAM, on the same lattice. The perfect cell's atoms moved by up to 0.02 Å, which gained 0.06 eV, and the defect's structures were given the same moves beforehand. The valence-band top and the gap of 4.49 eV are DD-RSH-CAM's by our DFT code for the crystal's own cell, whose atoms were relaxed likewise, but on a k-mesh and with its symmetry kept. That widened the gap by 0.06 eV. DD-RSH-CAM's share of exact exchange falls from 100% at short range to 24% at long range, which is the inverse of the crystal's electronic permittivity, and is half way between at 0.3 Å.", "At each structure's end our DFT code searched for a lower electronic state, with the net spin free. The atoms were held in that search, so it can miss a state that is lower only once they have moved. For the states that count it found none more than 0.03 eV lower.", "With r²SCAN, VASP also relaxed the states that are stable or nearly so in a larger supercell, of 175 atoms whose images lie 12.8 Å apart, and corrected them likewise. That changed their energies by −0.13 eV at +3, −0.04 eV at +2, −0.02 eV at +1 and +0.02 eV at 0. DD-RSH-CAM wasn't run in that cell, and its energies at those charges are given the same changes. Any other charge takes the change of the nearest one that was repeated.", "As the Fermi level rises through the gap, the defect's charge goes from +3 to +2, then +1, then 0. (+3/+2) lies 1.42 eV above the valence-band top and 3.07 eV below the conduction-band bottom. (+2/+1) lies 1.93 eV above the valence-band top and 2.55 eV below the conduction-band bottom. (+1/0) lies 3.86 eV above the valence-band top and 0.63 eV below the conduction-band bottom. No negative state was found to be stable in the gap.", "Counting from the valence-band top, the study from r²SCAN's energies, in HSE06's gap of 3.0 eV, has (+3/+2) at 0.83 eV; (+2/+1) at 1.40 eV; (+1/0) at 2.97 eV. That puts (+3/+2) 2.19 eV, (+2/+1) 1.62 eV and (+1/0) 0.06 eV below HSE06's conduction-band bottom.", "At a charge of +1, with two unpaired electrons and 74% of the atoms' spin on one Rh, it has 5 O at 2.01 to 2.05 Å, where Zn had 4 O at 2.00 Å. At a charge of +2, with one unpaired electron and 65% of the atoms' spin on one Rh, it has 5 O at 1.88 to 2.04 Å, where Zn had 4 O at 2.00 Å. At a charge of 0, with one unpaired electron and 81% of the atoms' spin on one Rh, it has 5 O at 2.08 to 2.24 Å, where Zn had 4 O at 2.00 Å. At a charge of +3, it has 5 O at 1.80 to 2.07 Å, where Zn had 4 O at 2.00 Å.", "The defect's own relaxation in DD-RSH-CAM gained 0.26 eV at +3, 0.12 eV at +2, 0.05 eV at +1, 0.05 eV at 0 and 0.14 eV at −1.", "At a charge of +2 the defect can capture an electron from the conduction-band bottom, which frees 2.55 eV. The atoms then move, by 2.1 amu^½ Å in mass-weighted distance, and give 1.30 eV to phonons, so the emission peaks at 1.25 eV. Of that relaxation, 0.31 eV is the correction for the cell's size, mostly for the ions' polarisation beyond it. The motion and its forces are only those within the cell. By the forces that set off that motion, the phonons' mean energy is 76 meV, and so the Huang–Rhys factor is 17. That makes the band 0.74 eV wide at half its height in the cold, and 0.78 eV at 300 K. The two states' parabolas cross 0.30 eV up, which is the classical barrier to capture without light. Any error in DD-RSH-CAM's gap passes into these energies. Stiff modes rule the phonons' mean energy, so the Huang–Rhys factor is a lower bound. This isn't the light of a transition within Rh's own d or f shells, which wasn't calculated. This hybrid's light, as it's calculated here, wasn't checked against measurement.", "Where Rh has a partly filled d or f shell, its levels are less sure, since its starting structures and spins come from semilocal functionals, and a hybrid too can misplace such a shell.", "In our tests on oxides of Zn, Cd or main-group metals, DD-RSH-CAM's gap was usually wider than the measured one, in nine of them by 0.7 eV on average. So this gap may be too wide, and levels may lie nearer one edge or both than is given."]}, "run_times": ["HSE06 single point, with a search for lower states, in our DFT code (63 atoms): 171 s on 8 vCPUs (AMD EPYC).", "HSE06 relaxation, with a search for lower states, in our DFT code (63 atoms): 124 s on 8 vCPUs (AMD EPYC).", "HSE06 band edges of the host in our DFT code (7 atoms): 11 s on 16 vCPUs (AMD EPYC).", "HSE06 relaxation of the host's own cell in our DFT code (7 atoms): 36 s on 8 vCPUs (AMD EPYC).", "HSE06 band edges of the host in our DFT code (7 atoms): 19 s on 8 vCPUs (AMD EPYC).", "HSE06 relaxation, with a search for lower states, in our DFT code, 4 runs (63 atoms): 23 to 31 s each on one H200.", "HSE06 relaxation, with a search for lower states, in our DFT code (63 atoms): 22 s on one H100.", "DD-RSH-CAM single point, with a search for lower states, in our DFT code (63 atoms): 296 s on 8 vCPUs (AMD EPYC).", "DD-RSH-CAM relaxation, with a search for lower states, in our DFT code (63 atoms): 214 s on 8 vCPUs (AMD EPYC).", "DD-RSH-CAM band edges of the host in our DFT code (7 atoms): 19 s on 16 vCPUs (AMD EPYC).", "DD-RSH-CAM relaxation of the host's own cell in our DFT code (7 atoms): 60 s on 8 vCPUs (AMD EPYC).", "DD-RSH-CAM band edges of the host in our DFT code (7 atoms): 63 s on 8 vCPUs (Intel Xeon).", "DD-RSH-CAM relaxation, with a search for lower states, in our DFT code, 4 runs (63 atoms): 46 to 52 s each on one H200.", "DD-RSH-CAM relaxation, with a search for lower states, in our DFT code (63 atoms): 69 s on one H100.", "HSE06 single point, with a search for lower states, in our DFT code (63 atoms): 15 s on one H200.", "DD-RSH-CAM single point, with a search for lower states, in our DFT code (63 atoms): 44 s on one H200.", "HSE06 single point of a reference in our DFT code, 2 runs (1 to 2 atoms): 18 to 28 s each on 8 vCPUs (AMD EPYC).", "r²SCAN single point, with a search for lower states, in our DFT code, 5 runs (63 atoms): 30 to 78 s each on 8 vCPUs (AMD EPYC).", "r²SCAN single point of a reference in our DFT code, 2 runs (1 to 2 atoms): 3 to 6 s each on 8 vCPUs (AMD EPYC).", "G₀W₀ of the host in our DFT code (7 atoms): 39 s on 16 vCPUs (AMD EPYC).", "G₀W₀ of a doped supercell in our DFT code (63 atoms): 46 s on 16 vCPUs (AMD EPYC)."]}